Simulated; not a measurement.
{"formula": "Co3Al4", "space_group": "R-3m", "property": "magnetic ground state among collinear orders", "method": {"name": "r²SCAN", "program": "dft", "known_error": "On metals of V to Ni other than oxides and halides in our tests, it told rightly whether a magnet has a net moment or is an antiferromagnet in 82 of 96, made strong magnets' net moments 14% too large on average, and gave moments to 13 of 22 that have no magnetic order. Its competing phases and elements may have used one too. Put on one zero, their energies agreed within 0.13 meV per atom in nine of ten, but about one magnetic run in fifty ended in another state."}, "notes": ["The moments are spins alone, and a site's is that within a sphere whose radius is about 0.4 of its atom's shortest bond.", "A label such as Co1 counts that element's sites, in the structure's order.", "r²SCAN puts the magnetic metals Cr, Fe and Co too low in energy beside many of their compounds, so one that has been made can seem unstable, most of all where that element is among its competing phases."], "caution": "Some of these results are doubtful; see the notes after them.", "values": {"magnetic_order": "antiferromagnetic", "kind_of_order_is_decided_in_this_method": false, "net_moment_μB_per_formula_unit": 0.0, "site_moments_μB": {"Co1": [0.19, -0.19], "Co2": [0.51, -0.51]}, "list_of_orders": [{"order": "parallel spins (0.3 μB on Co)", "energy_meV_per_magnetic_atom": 0}, {"order": "the ground state's order (spins opposed in 2/3 of the Co1–Co2 pairs at 2.76 Å)", "energy_meV_per_magnetic_atom": 1.7}, {"order": "no moments", "energy_meV_per_magnetic_atom": 7.0}]}, "structure": {"cell": {"a": 4.003, "c": 19.221}, "sites": [["Co", "3a", 0, 0, 0], ["Co", "6c", 0, 0, 0.2546], ["Al", "6c", 0, 0, 0.1285], ["Al", "6c", 0, 0, 0.3805]], "relaxed_in": "r²SCAN", "starting_structure": "a calculated one from the Alexandria database"}, "ground_state": {"method": "r²SCAN", "program": "dft", "energy_above_hull_meV_per_atom": 99}, "notes_on_the_results": {"notes": ["By their coarse meshes of k-points, the list's energies can be several meV off.", "The magnetic order is undecided, since the lowest states are too close to rank with confidence. One of them has a net moment of 0.9 μB per formula unit, and the values are for another. Spins are opposed in 2/3 of the Co2–Co2 pairs at 3.81 Å and in 2/3 at 4.00 Å. The spins form alternating (110) layers, 2.0 Å apart. DFT often gives a metal weak moments that the real one lacks, so this one's may not be real.", "This is the lowest state found from 11 collinear starts. The list's distances and energies, per magnetic atom, are from rougher runs with fewer k-points, on the structure relaxed from parallel spins. With the full k-points, and relaxed only where that promised a gain, this state lies 0.8 meV per magnetic atom below parallel spins. Relaxing this order promised next to no gain, so its structure is the one to which the parallel start relaxed. The atoms that count as magnetic here are 2/3 of the Co."]}}